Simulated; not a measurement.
{"formula": "Tm6Ni2Sn", "space_group": "Immm", "property": "plasma frequency and Fermi velocity", "method": {"name": "r²SCAN", "program": "Our DFT code and BoltzTraP2 26.3.1", "known_error": "In our tests on 28 metals, its plasma frequencies missed the measured ones by 13% in the median and were mostly too high, most of all in the magnets Fe and FeSn, at 1.7 and 2.6 times the measured."}, "notes": ["BoltzTraP2 interpolated the bands from 591 irreducible k-points. The sums over the Fermi surface are at 300 K, without spin–orbit coupling. The plasma frequency is Drude's, unscreened. All electrons are taken to have one mean free path λ, which isn't calculated. Correlations that make electrons heavier are left out.", "The remaining notes are on the crystal's structure and ground state.", "Tm is calculated as trivalent, with its 4f electrons held in the core, so their moment and levels are left out. Its PAW file is pslibrary's, regenerated with an added f projector that was set by agreement with VASP.", "The ground state's values with spin–orbit coupling are our DFT code's without it, plus the changes that VASP finds in r²SCAN, since our DFT code can't add it with our PAW files that hold 4f electrons in the core."], "values": {"plasma_frequency_eV": 1.58, "rms_fermi_velocity_1e5_m_per_s": 1.77, "resistivity_times_mean_free_path_1e-16_ohm_m2": 38.5, "lowest_plasma_frequency_eV": 1.53, "highest_plasma_frequency_eV": 1.62, "resistivity_times_mean_free_path_along_best_axis_1e-16_ohm_m2": 35.3, "resistivity_times_mean_free_path_along_worst_axis_1e-16_ohm_m2": 41.0}, "structure": {"cell": {"a": 9.157, "b": 9.498, "c": 9.933}, "sites": [["Tm", "8l", 0, 0.2925, 0.2301], ["Tm", "8m", 0.1916, 0, 0.1736], ["Tm", "8n", 0.2951, 0.3185, 0], ["Ni", "4g", 0, 0.1468, 0], ["Ni", "4i", 0, 0, 0.3738], ["Sn", "2b", 0, 0.5, 0.5], ["Sn", "2d", 0.5, 0, 0.5]], "relaxed_in": "r²SCAN", "starting_structure": "a calculated one from the Materials Project"}, "ground_state": {"method": "r²SCAN", "program": "our DFT code", "energy_above_hull_meV_per_atom": 29, "magnetic_order_without_4f_moments": "none"}, "notes_on_the_results": {"notes": ["The plasma frequency is 1.62 eV along a, 1.58 along c and 1.53 along b, with a root mean square of 1.58. On their own k-mesh, these sums have 0.73 states per eV and atom at the Fermi level.", "The resistivity times λ is 35.3 × 10⁻¹⁶ Ω m² along c, 39.8 along b and 41.0 along a, with a harmonic mean of 38.5."]}, "run_times": {"this_property": ["Our DFT code, r²SCAN single point with band energies, 7 runs (18 atoms, 108 k-points): from 19 s (bands at 38 k-points) to 84 s (bands at 320 k-points) on 16 vCPUs (AMD EPYC), summing to 6.7 min.", "BoltzTraP2, band interpolation and Boltzmann transport, 4 runs (18 atoms, 10 bands): from 2 s (89 irreducible k-points) to 4 s (591 irreducible k-points) on 4 vCPUs, summing to 12 s.", "Together these used 1.8 vCPU-hours."]}}